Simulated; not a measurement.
{"formula": "Ba8CuIn2", "space_group": "C2/m", "property": "surface energy and work function", "of": {"face": "(1 0 0)", "termination": "half a plane of Cu, with Ba at 0.58 Å beneath it as cut"}, "method": {"name": "r²SCAN on a slab", "program": "dft", "known_error": "In our r²SCAN tests, work functions were 0.2 eV too low on average and up to 0.7 (37 faces of 16 crystals), and five elements' mean surface energies within 21% of measurement; compounds' are untested."}, "notes": ["The surface stress is rough: in our test on one face of a metal, it went from 0.8 to 1.9 N/m with the mesh and the thickness.", "The cut leaves half of one plane on each side, and a face that ends in a whole plane can have very different values.", "The cut breaks 12.3 Ba–Ba (3.89 to 4.57 Å) and 8.2 Ba–Cu (3.44 to 3.56 Å) bonds per nm², for the two new faces together.", "The slab is bare and stoichiometric. A learned potential (PET-OMat) chose its cut and starting positions, from which r²SCAN relaxed it, with its middle held. A reconstruction may have been missed, and no other thickness was tried."], "caution": "Some of these results are doubtful; see the notes after them.", "values": {"surface_energy_J_per_m2": 0.38, "work_function_eV": 2.24, "tensile_surface_stress_averaged_over_directions_N_per_m": 0.3, "outer_atoms_move_out_from_slab_middle_A": {"Cu": -1.02}}, "structure": {"cell": {"a": 21.279, "b": 5.97, "c": 8.143, "beta": 107.39}, "sites": [["Ba", "4i", 0.0985, 0, 0.4207], ["Ba", "4i", 0.1558, 0, 0.9529], ["Ba", "4i", 0.2903, 0, 0.707], ["Ba", "4i", 0.4716, 0, 0.2062], ["Cu", "2a", 0, 0, 0], ["In", "4i", 0.315, 0, 0.2921]], "relaxed_in": "r²SCAN", "starting_structure": "a calculated one from the Alexandria database", "slab": {"atoms": 44, "thickness_A": 20.3, "surface_cell": {"a": 8.14, "b": 11.94, "gamma": 90.0}}}, "ground_state": {"method": "r²SCAN", "program": "dft", "energy_above_hull_meV_per_atom": 44, "magnetic_order": "none"}, "notes_on_the_results": {"notes": ["Relaxing moves Cu atoms by up to 1.0 Å, so the values are of a face that has rearranged, and may no longer end as it was cut.", "The atoms of so soft a crystal can stay where the learned potential left them, with forces under the limit, so the outer atoms' moves are unsure.", "Another cut of this face gives 0.43 J/m², as the mean of its two sides."]}, "run_times": {"this_property": ["The learned potential PET-OMat, first guess at the structure, which DFT may not use (11 atoms): 9 s on 4 vCPUs (AMD EPYC).", "The learned potential PET-OMat, screening and relaxations of candidate slabs, 3 runs (at most 112 atoms): from 39 s (1 face) to 5.0 min (15 faces) on 16 vCPUs (AMD EPYC), summing to 6.6 min.", "r²SCAN relaxation in a fixed cell, 4 runs (cell with vacuum): from 3.4 min (22 atoms, 21 k-points, 4 steps) to 31 min (44 atoms, 20 k-points, 11 steps) on 16 vCPUs, summing to 50 min.", "r²SCAN single point, 8 runs: from 73 s (11 atoms, 480 k-points) to 5.4 min (44 atoms, 21 k-points, cell with vacuum) on 16 vCPUs, summing to 22 min.", "Together these used 21 vCPU-hours.", "These runs were for 4 cuts of its faces together."]}}